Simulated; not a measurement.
{"formula": "K4Sr2TiP4", "space_group": "Cc", "property": "Bader charges", "method": {"name": "r²SCAN+rVV10, with Bader's analysis of the density", "program": "our DFT code", "known_error": "In our tests on over 100 crystals, our DFT code's and VASP's mean charges of an element differed by 0.01 e in the median, and by about 0.3 e at most, in perchlorates, where our DFT code's match a calculation with all the electrons."}, "notes": ["A Bader charge is not an oxidation state: in a salt it's usually smaller, and in an alloy it also counts how the atoms share the space.", "Our own script averages the atoms' charges, and gives any maximum of the density on a bond between two like atoms of a non-metal or metalloid to those atoms.", "The remaining notes are on the crystal's structure and ground state.", "The gap in r²SCAN+rVV10 is typically 20 to 30% too narrow, by our tests."], "values": {"mean_charges_e": {"K": 0.74, "Sr": 1.42, "Ti": 1.54, "P": -1.83}, "mean_basin_volumes_Å3": {"K": 23.2, "Sr": 21.4, "Ti": 11.2, "P": 43.3}}, "structure": {"cell": {"a": 10.043, "b": 17.221, "c": 7.552, "beta": 93.63}, "sites": [["K", "4a", 0, 0.0698, 0], ["K", "4a", 0.0171, 0.2649, 0.852], ["K", "4a", 0.0995, 0.4277, 0.5712], ["K", "4a", 0.3032, 0.3573, 0.0413], ["Sr", "4a", 0.1041, 0.233, 0.3437], ["Sr", "4a", 0.3084, 0.0267, 0.358], ["Ti", "4a", 0.3056, 0.1649, 0.7456], ["P", "4a", 0.003, 0.4021, 0.1626], ["P", "4a", 0.1158, 0.0972, 0.6112], ["P", "4a", 0.294, 0.157, 0.0649], ["P", "4a", 0.3123, 0.295, 0.6409]], "relaxed_in": "r²SCAN+rVV10", "starting_structure": "a calculated one from the Open Quantum Materials Database"}, "ground_state": {"method": "r²SCAN+rVV10", "program": "our DFT code", "energy_above_hull_meV_per_atom": 0, "magnetic_order": "none"}, "run_times": {"this_property": ["Our DFT code, r²SCAN+rVV10 single point with Bader charges (22 atoms, 72 k-points): 54 s on 16 vCPUs (Intel Xeon)."]}}